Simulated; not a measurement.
{"formula": "Sn2P2O7", "space_group": "P-1", "property": "refractive index and optical absorption", "method": {"name": "r²SCAN by independent particles, moved to HSE06's gap, without excitons, local fields, phonons or spin–orbit coupling", "program": "dft", "known_error": "In our tests on 54 crystals with direct gaps over 1.2 eV, it missed the refractive index measured below the gap by 3% on average, while Abbe numbers were about a quarter too high, and absorption near the edge was often only half the measured."}, "notes": ["Coordinates of k are in the reciprocal axes of the conventional cell.", "The remaining notes are on the crystal's structure and ground state.", "A crystal with this formula and space group has been made, but this one began from another, predicted structure, and needn't have the same arrangement of atoms.", "The gap in r²SCAN is typically 20 to 30% too narrow, by our tests."], "caution": "The crystal's structure or ground state is in some doubt; see the notes after the results.", "structure": {"cell": {"a": 7.139, "b": 6.998, "c": 14.286, "alpha": 79.89, "beta": 107.61, "gamma": 89.55}, "sites": [["Sn", "2i", 0.1747, 0.267, 0.1144], ["Sn", "2i", 0.1971, 0.6881, 0.3638], ["Sn", "2i", 0.2804, 0.3189, 0.8486], ["Sn", "2i", 0.3737, 0.8551, 0.6286], ["P", "2i", 0.2319, 0.797, 0.0604], ["P", "2i", 0.1387, 0.2074, 0.4366], ["P", "2i", 0.3107, 0.41, 0.5979], ["P", "2i", 0.3846, 0.7861, 0.8915], ["O", "2i", 0.0559, 0.6736, 0.0274], ["O", "2i", -0.0677, 0.1521, 0.3911], ["O", "2i", 0.2557, 0.4518, 0.6858], ["O", "2i", 0.1767, 0.9654, 0.1017], ["O", "2i", 0.1377, 0.2908, 0.5372], ["O", "2i", 0.2898, 0.8886, 0.962], ["O", "2i", 0.2598, 0.6176, 0.8642], ["O", "2i", 0.2089, 0.3732, 0.3738], ["O", "2i", 0.3108, 0.6052, 0.5274], ["O", "2i", 0.4082, 0.6664, 0.1307], ["O", "2i", 0.2837, 0.0296, 0.4728], ["O", "2i", 0.4033, 0.2857, 0.0409], ["O", "2i", 0.4998, 0.2842, 0.6235], ["O", "2i", 0.3813, 0.9432, 0.8048]], "relaxed_in": "r²SCAN", "starting_structure": "a calculated one from the Materials Project"}, "values": {"refractive_index_at_long_wavelengths": 1.84, "electronic_permittivity": 3.39, "refractive_index_at_589_nm": 1.88, "refractive_index_at_589_nm_by_polarisation": {"at 36° from c": 1.86, "at 17° from b": 1.88, "at 54° from c": 1.92}, "birefringence_at_long_wavelengths": 0.049, "birefringence_at_589_nm": 0.063, "abbe_number": 26, "onset_of_direct_absorption_at_1_per_μm_eV": 4.38, "onset_above_band_gap_eV": 0.32, "onset_of_direct_absorption_at_10_per_μm_eV": 4.72, "direct_absorption_at_589_nm_per_μm": 0, "efficiency_of_an_ideal_solar_cell_0.5_μm_thick_by_direct_absorption_percent": 0.0}, "ground_state": {"method": "r²SCAN", "program": "dft", "energy_above_hull_meV_per_atom": 25, "magnetic_order": "none"}, "notes_on_the_results": {"notes": ["Every transition is moved up by 0.69 eV, which makes the least direct gap 4.22 eV, as in HSE06. The band gap in HSE06 is 4.07 eV, and without phonons nothing is absorbed between the two.", "The transition across r²SCAN's least direct gap, at a point near k = (−0.44, 0.41, 0.19), is weak: its Kane energy 2|p|²/m is 0.06 eV, as a mean over polarisations. The first transition at that point whose mean Kane energy is 1 eV or more lies 0.55 eV higher.", "Some polarisation reaches 1 per μm at 4.29 eV, and at 4.64 eV all of them do, a spread of 0.35 eV. The first polarisation lies at 48° from a and the last at 22° from b, 70° apart.", "Up to 11 eV, the mean ε₂, smoothed by 0.1 eV, has peaks of 3.5 at 6.2 eV and 3.4 at 7.3 eV.", "The onsets share the error of HSE06's gap. In our tests on crystals other than halides to which it gave 4 to 6 eV, HSE06 missed 14 measured band gaps by 0.4 eV on average, nearly always too narrow, and 28 edges of absorption by as much, either way.", "The remaining notes are on the crystal's structure and ground state.", "The crystal's relaxation moved far from the starting structure.", "The crystal lies 25 meV per atom above another structure of this formula, a measured one (COD 4000542) in space group P-1 too but with its atoms arranged differently."]}, "run_times": {"this_property": ["HSE06 single point with band energies (44 atoms, 12 k-points, bands at 8 k-points): 65 s on 32 vCPUs (Intel Xeon).", "r²SCAN single point with independent-particle optics (44 atoms, 32 k-points, 16-point k-mesh for the optics, 299 bands, k·p interpolation between the k-points): 88 s on 16 vCPUs (AMD EPYC).", "r²SCAN single point with independent-particle optics (44 atoms, 32 k-points, 1 k-point for the optics, 78 empty bands): 47 s on 16 vCPUs (Intel Xeon).", "Together these used 71 vCPU-minutes."]}}